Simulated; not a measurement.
{"formula": "Sr4As2Te", "space_group": "Fd-3m", "property": "Bader charges", "method": {"name": "r²SCAN+rVV10, with Bader's analysis of the density", "program": "our DFT code", "known_error": "In our tests on over 100 crystals, our DFT code's and VASP's mean charges of an element differed by 0.01 e in the median, and by about 0.3 e at most, in perchlorates, where our DFT code's match a calculation with all the electrons."}, "notes": ["A Bader charge is not an oxidation state: in a salt it's usually smaller, and in an alloy it also counts how the atoms share the space.", "Our own script averages the atoms' charges, and gives any maximum of the density on a bond between two like atoms of a non-metal or metalloid to those atoms.", "The values leave out spin–orbit coupling.", "The remaining notes are on the crystal's structure and ground state.", "The gap in r²SCAN+rVV10 is typically 20 to 30% too narrow, by our tests."], "values": {"mean_charges_e": {"Sr": 1.43, "As": -2.09, "Te": -1.55}, "mean_basin_volumes_Å3": {"Sr": 24.2, "As": 55.8, "Te": 79.0}}, "structure": {"origin_choice": 2, "cell": {"a": 13.2}, "sites": [["Sr", "32e", 0.2333, 0.2333, 0.2333], ["As", "16c", 0, 0, 0], ["Te", "8b", 0.375, 0.375, 0.375]], "relaxed_in": "r²SCAN+rVV10", "starting_structure": "a calculated one from the Alexandria database"}, "ground_state": {"method": "r²SCAN+rVV10", "program": "our DFT code", "energy_above_hull_meV_per_atom": 102, "magnetic_order": "none"}, "notes_on_the_results": {"notes": ["The remaining notes are on the crystal's structure and ground state.", "The crystal's relaxation began in space group I4_1/amd with 14 atoms in the primitive cell, and ended within 0.03 Å of the higher symmetry of space group Fd-3m."]}, "run_times": {"this_property": ["Our DFT code, r²SCAN+rVV10 single point with Bader charges (14 atoms, 75 k-points): 50 s on 4 vCPUs (AMD EPYC)."]}}